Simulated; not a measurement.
{"series": "I_Se in monolayer WSe₂", "what_changes": "the biaxial strain", "about": "These values are gathered from the members' own records, and the series may have further members that aren't given here. A pair of members is compared in the methods that have both. The methods disagree on it if two put it in opposite orders, each by more than any stated margin, and it's otherwise too close to tell if one is within that margin. Signs are counted likewise. A percentage is null where the mean size is within the margin. Agreement between methods doesn't show that they're right.", "quantities": [{"quantity": "the neutral defect's formation energy, with every element from its own phase, in eV", "methods_and_checks": ["Plane-wave DFT, of single defects or pairs in free-standing monolayers, in cells of 72 to 252 sites at Γ, with no spin–orbit coupling. Each charge's lowest shape and spin was searched for, and charged cells are corrected to a lone defect. HSE06, r²SCAN+rVV10 and rev-vdW-DF2 are relaxed on their own lattices. The screened hybrid, whose exact exchange follows the sheet's screening, is a single point on HSE06's structure. X_Y is X on a site of Y, v a vacancy, ad an adatom and i an interstitial. The levels missed their lab check, by about 15% of the gap against 12 that were measured on substrates, and ordered those no better than chance. HSE06's type of doping was right in 24 of 26 cases. No formation energy was checked against a measurement."], "members": [{"member": "-2%", "HSE06": 2.64, "r²SCAN+rVV10": 2.57, "rev-vdW-DF2": 2.4}, {"member": "0%", "HSE06": 2.54, "r²SCAN+rVV10": 2.49, "rev-vdW-DF2": 2.36}, {"member": "+2%", "note": "The defect overlaps its images, so this value depends on the cell's size. In r²SCAN+rVV10 it moves by +0.13 eV from Γ to the zone's boundary. In r²SCAN+rVV10 and rev-vdW-DF2 a carrier spreads over the cell, unlike in HSE06.", "HSE06": 2.38, "r²SCAN+rVV10": 2.29, "rev-vdW-DF2": 2.2}, {"member": "+4%", "note": "A carrier spreads over the cell, so this value depends on the cell's size. In r²SCAN+rVV10 it moves by +0.23 eV from Γ to the zone's boundary.", "HSE06": 2.06, "r²SCAN+rVV10": 1.95, "rev-vdW-DF2": 1.89}], "agreement": {"margin": 0.1, "all methods": {"on_each_member's_sign": {"agree": 4, "disagree": 0}, "on_each_pair's_order": {"agree": 5, "disagree": 0, "too_close_to_tell": 1}}, "r²SCAN+rVV10 against HSE06": {"on_each_member's_sign": {"agree": 4, "disagree": 0}, "on_each_pair's_order": {"agree": 5, "disagree": 0, "too_close_to_tell": 1}, "mean_difference": -0.08, "mean_absolute_difference_as_percent_of_the_mean_size": 3.3, "mean_absolute_difference_in_changes_between_members_as_percent_of_their_mean_size": 10.5}, "rev-vdW-DF2 against HSE06": {"on_each_member's_sign": {"agree": 4, "disagree": 0}, "on_each_pair's_order": {"agree": 5, "disagree": 0, "too_close_to_tell": 1}, "mean_difference": -0.193, "mean_absolute_difference_as_percent_of_the_mean_size": 8.0, "mean_absolute_difference_in_changes_between_members_as_percent_of_their_mean_size": 11.1}}}, {"quantity": "the (+1/0) level, in eV above the middle of each method's own gap", "methods_and_checks": ["Plane-wave DFT, of single defects or pairs in free-standing monolayers, in cells of 72 to 252 sites at Γ, with no spin–orbit coupling. Each charge's lowest shape and spin was searched for, and charged cells are corrected to a lone defect. HSE06, r²SCAN+rVV10 and rev-vdW-DF2 are relaxed on their own lattices. The screened hybrid, whose exact exchange follows the sheet's screening, is a single point on HSE06's structure. X_Y is X on a site of Y, v a vacancy, ad an adatom and i an interstitial. The levels missed their lab check, by about 15% of the gap against 12 that were measured on substrates, and ordered those no better than chance. HSE06's type of doping was right in 24 of 26 cases. No formation energy was checked against a measurement."], "members": [{"member": "-2%", "note": "HSE06's gap is 2.15 eV.", "HSE06": 0.2, "screened hybrid": 0.18, "r²SCAN+rVV10": 0.17, "rev-vdW-DF2": 0.15}, {"member": "0%", "note": "HSE06's gap is 2.08 eV.", "HSE06": 0.25, "screened hybrid": 0.23, "r²SCAN+rVV10": 0.23, "rev-vdW-DF2": 0.19}, {"member": "+2%", "note": "HSE06's gap is 1.79 eV. The defect overlaps its images, so this value depends on the cell's size. In r²SCAN+rVV10 it moves by +0.13 eV from Γ to the zone's boundary. In r²SCAN+rVV10, rev-vdW-DF2 and r²SCAN+rVV10 with spin–orbit coupling a carrier spreads over the cell, unlike in HSE06.", "HSE06": 0.36, "screened hybrid": 0.36, "r²SCAN+rVV10": 0.31, "rev-vdW-DF2": 0.29}, {"member": "+4%", "note": "HSE06's gap is 1.49 eV. A carrier spreads over the cell, so this is a shallow, band-like level whose depth is mostly set by the cell's size, above all in the screened hybrid. In r²SCAN+rVV10 it moves by +0.22 eV from Γ to the zone's boundary.", "HSE06": 0.29, "screened hybrid": 0.27, "r²SCAN+rVV10": 0.16, "rev-vdW-DF2": 0.18}], "agreement": {"margin": 0.1, "all methods": {"on_each_member's_sign": {"agree": 4, "disagree": 0}, "on_each_pair's_order": {"agree": 1, "disagree": 0, "too_close_to_tell": 5}}, "screened hybrid against HSE06": {"on_each_member's_sign": {"agree": 4, "disagree": 0}, "on_each_pair's_order": {"agree": 2, "disagree": 0, "too_close_to_tell": 4}, "mean_difference": -0.015, "mean_absolute_difference_as_percent_of_the_mean_size": 5.5, "mean_absolute_difference_in_changes_between_members_as_percent_of_their_mean_size": null}, "r²SCAN+rVV10 against HSE06": {"on_each_member's_sign": {"agree": 4, "disagree": 0}, "on_each_pair's_order": {"agree": 1, "disagree": 0, "too_close_to_tell": 5}, "mean_difference": -0.0575, "mean_absolute_difference_as_percent_of_the_mean_size": 20.9, "mean_absolute_difference_in_changes_between_members_as_percent_of_their_mean_size": null}, "rev-vdW-DF2 against HSE06": {"on_each_member's_sign": {"agree": 4, "disagree": 0}, "on_each_pair's_order": {"agree": 1, "disagree": 0, "too_close_to_tell": 5}, "mean_difference": -0.0725, "mean_absolute_difference_as_percent_of_the_mean_size": 26.4, "mean_absolute_difference_in_changes_between_members_as_percent_of_their_mean_size": null}}}, {"quantity": "the (0/-1) level, in eV above the middle of each method's own gap", "methods_and_checks": ["Plane-wave DFT, of single defects or pairs in free-standing monolayers, in cells of 72 to 252 sites at Γ, with no spin–orbit coupling. Each charge's lowest shape and spin was searched for, and charged cells are corrected to a lone defect. HSE06, r²SCAN+rVV10 and rev-vdW-DF2 are relaxed on their own lattices. The screened hybrid, whose exact exchange follows the sheet's screening, is a single point on HSE06's structure. X_Y is X on a site of Y, v a vacancy, ad an adatom and i an interstitial. The levels missed their lab check, by about 15% of the gap against 12 that were measured on substrates, and ordered those no better than chance. HSE06's type of doping was right in 24 of 26 cases. No formation energy was checked against a measurement."], "members": [{"member": "-2%", "note": "HSE06's gap is 2.15 eV. At the charge -1 the same atoms were 0.4 eV lower as another defect, in HSE06, which isn't counted.", "HSE06": 0.99, "screened hybrid": 0.93}, {"member": "0%", "note": "HSE06's gap is 2.08 eV.", "HSE06": 1.08, "screened hybrid": 1.05, "r²SCAN+rVV10": 1.02, "rev-vdW-DF2": 0.96}, {"member": "+2%", "note": "No such level was found in or near the gap."}, {"member": "+4%", "note": "No such level was found in or near the gap."}], "agreement": {"margin": 0.1, "all methods": {"on_each_member's_sign": {"agree": 2, "disagree": 0}, "on_each_pair's_order": {"agree": 0, "disagree": 0, "too_close_to_tell": 1}}, "screened hybrid against HSE06": {"on_each_member's_sign": {"agree": 2, "disagree": 0}, "on_each_pair's_order": {"agree": 0, "disagree": 0, "too_close_to_tell": 1}, "mean_difference": -0.045, "mean_absolute_difference_as_percent_of_the_mean_size": 4.3, "mean_absolute_difference_in_changes_between_members_as_percent_of_their_mean_size": null}}}]}